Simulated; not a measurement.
{"material": "amorphous Si₀.₈Dy₀.₂O₁.₉ on 4H-SiC", "family": "amorphous insulators on GaN and silicon carbide", "design": {"channel": "4H-SiC", "host": "Si", "guest": "Dy", "share": 0.2, "nitrogen": 0}, "what": "one cell of amorphous Si₀.₈Dy₀.₂O₁.₉", "formula": "Dy8O76Si32", "method": "Quenched from the melt with the learned potential PET-MAD, which also gave the vibrations, and relaxed with its cell in r²SCAN (our DFT code). The gap with vibrations is from one snapshot, so its difference from the gap at rest is noisy. A gap is at Γ. It passes over one filled level for every 20 anions, and up to as many empty ones that are spread over fewer than ten atoms. The optical permittivity is from r²SCAN in VASP.", "check_against_measurements": {"summary": "Barriers for holes were compared with 18 photoemission values from three groups, mostly of simple oxides on GaN. A change of insulator within one group's values was 0.63 eV off, against 1.03 eV for predicting no change, but among the metal oxides alone it was hardly better than predicting no change. Barriers for electrons failed the same check (1.6 eV off, no better than no change), and oxynitrides, the interface's own dipole and the other properties are unchecked.", "properties": {"barrier for holes": {"bar": "missed, with an error in a change of 0.63 eV, where 0.5 was allowed and predicting no change gives 1.03", "least_change_taken_as_resolved": "0.65 eV"}}, "failed": {"barrier for electrons": "an error in a change of 1.63 eV, against a bar of 0.50 and 1.60 for predicting no change"}}, "known_limit": "Against 12 measured cases on GaN and SiC, ten of this method's conduction edges were within about 0.8 eV, as often high as low. MgO's was about 3 eV too low, and that of an oxide of Al and Ti 1.5 eV too high. So a change in the barrier for electrons between insulators was no better than predicting none. Where our DFT code holds a lanthanide's 4f shell in the core, it uses pslibrary's PAW files with an added f projector. That projector was set by agreement with VASP, so a repeat in VASP isn't wholly independent.", "caveats": ["The learned potential treated Dy as Y. DFT has Dy with its 4f shell in the core, so the edges leave out any 4f levels.", "By our own rule, a cell is partly crystallised if its cations' strongest Bragg peak is over half a perfect crystal's. Glassy ones have 0.15 to 0.4 of it, and some lie between.", "The hybrid's gaps of these glasses can miss those of real films by about 2 eV either way. Silica's is 9.9 eV against a measured 8.9 (Afanas'ev and Stesmans, 2000), and MgO's barriers on GaN are 2.3 eV for holes and 0.1 for electrons, against a measured 1.2 and 2.8 (Supardan and colleagues, 2019)."], "quench_ps": 13.8, "partly_crystallised": false, "density_g_cm3": 3.382, "optical_permittivity_zz": 2.467, "gap_ev": {"r2scan": 5.056, "hse06": 6.129, "dielectric_dependent_pbe0": 8.419, "dielectric_dependent_pbe0_with_vibrations": 8.088}, "cations": {"Dy": {"anions_around": 5.875, "median_bond_angstrom": 2.337}, "Si": {"anions_around": 4.0, "median_bond_angstrom": 1.621}}, "largest_force_left_ev_angstrom": 0.017, "structure_from_learned_potential": {"lattice_angstrom": [[11.912, 0.0, 0.0], [0.0, 11.912, 0.0], [0.0, 0.0, 11.912]], "sites_fractional": [["O", 0.0883, 0.3631, 0.7447], ["Si", 0.2397, 0.419, 0.476], ["O", 0.1852, 0.8761, 0.8661], ["Si", 0.1635, 0.4097, 0.1754], ["Si", 0.0987, 0.8204, 0.3449], ["O", 0.6695, 0.5297, 0.65], ["O", 0.9767, 0.4633, 0.9357], ["Si", 0.6256, 0.2053, 0.295], ["Dy", 0.5108, 0.2351, 0.8363], ["O", 0.5757, 0.8173, 0.8805], ["O", 0.6089, 0.935, 0.6941], ["O", 0.5112, 0.6746, 0.5998], ["O", 0.2707, 0.4719, 0.8642], ["O", 0.402, 0.5044, 0.0521], ["Si", 0.4791, 0.9527, 0.665], ["O", 0.6339, 0.2661, 0.9586], ["O", 0.7191, 0.5734, 0.2846], ["Si", 0.0279, 0.1099, 0.8776], ["O", 0.0343, 0.4395, 0.1757], ["O", 0.4474, 0.8864, 0.5508], ["O", 0.6832, 0.2471, 0.1776], ["Si", 0.5861, 0.4232, 0.6486], ["O", 0.4435, 0.6509, 0.2165], ["Si", 0.3233, 0.4213, 0.979], ["O", 0.1313, 0.1099, 0.3745], ["O", 0.2128, 0.3761, 0.0498], ["Si", 0.7162, 0.6854, 0.3519], ["Dy", 0.2092, 0.2744, 0.8337], ["O", 0.3675, 0.4296, 0.4322], ["Si", 0.4116, 0.7539, 0.5422], ["O", 0.2095, 0.2846, 0.4767], ["Dy", 0.3447, 0.571, 0.7349], ["Si", 0.3463, 0.5856, 0.1477], ["O", 0.8465, 0.2397, 0.6141], ["O", 0.0003, 0.4505, 0.5667], ["Si", 0.0926, 0.4665, 0.6639], ["O", 0.5637, 0.0818, 0.2902], ["O", 0.0455, 0.7791, 0.4601], ["O", 0.8405, 0.3198, 0.8226], ["O", 0.3008, 0.7319, 0.6172], ["Si", 0.9879, 0.6828, 0.7362], ["O", 0.4224, 0.224, 0.4954], ["Si", 0.7267, 0.2342, 0.0482], ["O", 0.0133, 0.237, 0.9304], ["Si", 0.2405, 0.0312, 0.405], ["O", 0.8914, 0.6616, 0.6469], ["Si", 0.8698, 0.8891, 0.2907], ["Si", 0.1517, 0.7251, 0.1185], ["O", 0.3997, 0.8826, 0.9872], ["O", 0.2718, 0.0582, 0.5401], ["O", 0.3773, 0.3055, 0.9345], ["O", 0.7843, 0.1137, 0.0268], ["Si", 0.3888, 0.0196, 0.001], ["Si", 0.4503, 0.0183, 0.2505], ["O", 0.4021, 0.7268, 0.4113], ["O", 0.4004, 0.8958, 0.7621], ["O", 0.8299, 0.7649, 0.3416], ["O", 0.0918, 0.5906, 0.7218], ["O", 0.8128, 0.9123, 0.1723], ["Si", 0.8116, 0.0245, 0.7442], ["O", 0.8559, 0.599, 0.0624], ["O", 0.7135, 0.6879, 0.4947], ["O", 0.5287, 0.3008, 0.3228], ["O", 0.0058, 0.8894, 0.2717], ["O", 0.4609, 0.0844, 0.6511], ["O", 0.1362, 0.4696, 0.4023], ["O", 0.1338, 0.1062, 0.7984], ["O", 0.2522, 0.0392, 0.0064], ["O", 0.3462, 0.0631, 0.3281], ["Si", 0.0041, 0.4331, 0.4325], ["Si", 0.1319, 0.246, 0.3695], ["Si", 0.1616, 0.9408, 0.9803], ["O", 0.9072, 0.4907, 0.3683], ["O", 0.4459, 0.882, 0.2561], ["O", 0.7219, 0.2001, 0.3879], ["O", 0.915, 0.0612, 0.8238], ["O", 0.224, 0.4713, 0.6028], ["O", 0.8516, 0.9687, 0.3987], ["Dy", 0.1975, 0.8771, 0.6936], ["Si", 0.4709, 0.3374, 0.4391], ["Si", 0.6607, 0.8447, 0.7812], ["Si", 0.7739, 0.2564, 0.7231], ["O", 0.7254, 0.1296, 0.7587], ["O", 0.4509, 0.0807, 0.901], ["O", 0.4353, 0.0563, 0.1223], ["O", 0.1378, 0.8554, 0.0815], ["O", 0.5644, 0.3946, 0.5181], ["O", 0.2765, 0.6844, 0.087], ["O", 0.0395, 0.0145, 0.9803], ["O", 0.6947, 0.7387, 0.7075], ["O", 0.2034, 0.9034, 0.3864], ["O", 0.3204, 0.2327, 0.6969], ["O", 0.0687, 0.6456, 0.048], ["Si", 0.9603, 0.5952, 0.9801], ["Dy", 0.8522, 0.4785, 0.1962], ["Dy", 0.8899, 0.8066, 0.5407], ["Si", 0.9183, 0.3415, 0.9315], ["O", 0.2575, 0.5055, 0.2147], ["O", 0.4751, 0.4391, 0.7219], ["O", 0.8451, 0.9856, 0.6214], ["O", 0.0338, 0.8083, 0.7001], ["O", 0.8348, 0.3287, 0.0429], ["O", 0.3921, 0.695, 0.8523], ["O", 0.1811, 0.2948, 0.2541], ["Si", 0.4739, 0.7554, 0.2979], ["Dy", 0.8523, 0.9594, 0.01], ["O", 0.6061, 0.7605, 0.3234], ["O", 0.7699, 0.915, 0.8278], ["Dy", 0.8617, 0.1382, 0.469], ["Si", 0.6492, 0.6556, 0.6098], ["Si", 0.4364, 0.8166, 0.8758], ["Si", 0.3582, 0.1577, 0.5935], ["O", 0.949, 0.676, 0.8682], ["O", 0.1424, 0.7261, 0.2557], ["O", 0.6508, 0.3171, 0.7075], ["O", 0.0037, 0.289, 0.403]]}, "structure_after_r2scan": {"lattice_angstrom": [[12.276, -0.101, 0.273], [-0.101, 11.306, -0.395], [0.273, -0.395, 12.099]], "sites_fractional": [["O", 0.0752, 0.3535, 0.7297], ["Si", 0.2429, 0.431, 0.4746], ["O", 0.1852, 0.8596, 0.8864], ["Si", 0.1688, 0.3999, 0.1635], ["Si", 0.086, 0.8051, 0.3632], ["O", 0.6556, 0.5392, 0.6685], ["O", 0.9805, 0.467, 0.9346], ["Si", 0.6202, 0.227, 0.2816], ["Dy", 0.5173, 0.2316, 0.8381], ["O", 0.5637, 0.81, 0.8671], ["O", 0.5911, 0.9727, 0.723], ["O", 0.503, 0.6601, 0.5827], ["O", 0.2635, 0.4704, 0.8538], ["O", 0.3932, 0.5129, 0.0358], ["Si", 0.4685, 0.9653, 0.6823], ["O", 0.6472, 0.256, 0.9439], ["O", 0.7315, 0.5685, 0.2747], ["Si", 0.0324, 0.0915, 0.8773], ["O", 0.044, 0.4314, 0.1739], ["O", 0.4585, 0.8882, 0.5662], ["O", 0.6672, 0.2551, 0.1584], ["Si", 0.5894, 0.4147, 0.656], ["O", 0.4488, 0.6372, 0.2191], ["Si", 0.3176, 0.4234, 0.9626], ["O", 0.1417, 0.1007, 0.3645], ["O", 0.2101, 0.3723, 0.0332], ["Si", 0.7153, 0.6805, 0.3555], ["Dy", 0.1945, 0.2781, 0.8205], ["O", 0.3742, 0.4464, 0.456], ["Si", 0.4096, 0.7534, 0.5431], ["O", 0.2202, 0.2901, 0.4512], ["Dy", 0.3492, 0.5541, 0.7203], ["Si", 0.3477, 0.5866, 0.1482], ["O", 0.845, 0.2506, 0.5963], ["O", 0.0046, 0.4601, 0.5585], ["Si", 0.0838, 0.4668, 0.6617], ["O", 0.5637, 0.0941, 0.2875], ["O", 0.0401, 0.744, 0.4703], ["O", 0.8474, 0.3314, 0.8119], ["O", 0.3029, 0.7294, 0.62], ["Si", 0.9825, 0.691, 0.7597], ["O", 0.4258, 0.2229, 0.4955], ["Si", 0.7271, 0.226, 0.0369], ["O", 0.0102, 0.2319, 0.9135], ["Si", 0.2399, 0.0194, 0.4048], ["O", 0.8791, 0.6615, 0.6878], ["Si", 0.868, 0.8997, 0.2977], ["Si", 0.1544, 0.7292, 0.1289], ["O", 0.3944, 0.8772, 0.9908], ["O", 0.2696, 0.0555, 0.5359], ["O", 0.3715, 0.3022, 0.9137], ["O", 0.7823, 0.0969, 0.0261], ["Si", 0.3867, 0.0221, 0.0103], ["Si", 0.456, 0.0182, 0.2514], ["O", 0.3971, 0.7375, 0.4115], ["O", 0.3907, 0.8975, 0.7719], ["O", 0.8141, 0.7821, 0.3603], ["O", 0.0764, 0.5896, 0.7376], ["O", 0.8488, 0.8904, 0.1672], ["Si", 0.8275, 0.0051, 0.7448], ["O", 0.8833, 0.6115, 0.0858], ["O", 0.7148, 0.6543, 0.4906], ["O", 0.5202, 0.3187, 0.3224], ["O", 0.9971, 0.8946, 0.3219], ["O", 0.4338, 0.1001, 0.6694], ["O", 0.1507, 0.488, 0.4023], ["O", 0.1386, 0.0806, 0.7964], ["O", 0.2542, 0.046, 0.0143], ["O", 0.3499, 0.0455, 0.3337], ["Si", 0.0206, 0.4506, 0.4247], ["Si", 0.1429, 0.2413, 0.3516], ["Si", 0.1628, 0.9416, 0.9966], ["O", 0.9243, 0.5053, 0.3672], ["O", 0.4704, 0.8759, 0.249], ["O", 0.7203, 0.2511, 0.3601], ["O", 0.9266, 0.0266, 0.8287], ["O", 0.2127, 0.4774, 0.6034], ["O", 0.8258, 0.0169, 0.3652], ["Dy", 0.1947, 0.8821, 0.7176], ["Si", 0.4716, 0.3452, 0.4468], ["Si", 0.6457, 0.8607, 0.7762], ["Si", 0.7843, 0.2582, 0.7136], ["O", 0.7595, 0.1255, 0.7537], ["O", 0.4559, 0.0799, 0.9143], ["O", 0.4301, 0.0592, 0.1313], ["O", 0.1388, 0.8673, 0.1041], ["O", 0.5682, 0.3947, 0.5249], ["O", 0.2825, 0.7007, 0.116], ["O", 0.0432, 0.0141, 0.9877], ["O", 0.6744, 0.7691, 0.6724], ["O", 0.1954, 0.8856, 0.3961], ["O", 0.2875, 0.2559, 0.6715], ["O", 0.094, 0.6423, 0.0391], ["Si", 0.9759, 0.6045, 0.9907], ["Dy", 0.8686, 0.4746, 0.1972], ["Dy", 0.8849, 0.77, 0.5515], ["Si", 0.918, 0.3412, 0.9209], ["O", 0.2627, 0.4965, 0.2081], ["O", 0.4777, 0.4168, 0.7288], ["O", 0.855, 0.9481, 0.6256], ["O", 0.0353, 0.8131, 0.7167], ["O", 0.8362, 0.324, 0.0321], ["O", 0.3855, 0.6831, 0.8441], ["O", 0.186, 0.28, 0.2325], ["Si", 0.4789, 0.7497, 0.3025], ["Dy", 0.8578, 0.9348, 0.0048], ["O", 0.6012, 0.7455, 0.3429], ["O", 0.759, 0.9106, 0.8273], ["Dy", 0.8573, 0.1889, 0.4288], ["Si", 0.635, 0.6525, 0.6004], ["Si", 0.429, 0.8115, 0.8736], ["Si", 0.3481, 0.1645, 0.5887], ["O", 0.9528, 0.6995, 0.8955], ["O", 0.1154, 0.7141, 0.2565], ["O", 0.6592, 0.31, 0.7059], ["O", 0.0206, 0.298, 0.3862]]}, "run_times": ["r²SCAN and HSE06 on the channel's crystal in our DFT code (8 atoms): 8 s on 16 vCPUs (Intel Xeon).", "melt, quench and vibrations of the glass with PET-MAD, 6 runs (116 atoms): 1,888 to 2,020 s each on 4 vCPUs (AMD EPYC).", "r²SCAN relaxation of the glass in our DFT code, 6 runs (116 atoms): 242 to 491 s each on 16 vCPUs (AMD EPYC, Intel Xeon).", "levels of the glass in our DFT code, once with HSE06 and twice with dielectric-dependent PBE0, 6 runs (116 atoms): 271 to 498 s each on 16 vCPUs (AMD EPYC, Intel Xeon).", "melt and quench of the insulator on the channel with PET-MAD, 10 runs (296 atoms): 737 to 2,373 s each on 16 vCPUs (AMD EPYC, Intel Xeon).", "r²SCAN relaxation of the stack in our DFT code, 10 runs (392 atoms): 191 to 726 s each on 16 vCPUs (AMD EPYC, Intel Xeon)."]}